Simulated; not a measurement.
{"material": "amorphous Hf₂Si₂O₅N₂", "defect": "Br in place of O", "method": "These results are calculated by density functional theory, in the hybrid HSE06 unless a key names another functional. The film is modelled by 6 periodic cells, with no surface, which were chosen from 12 for a low energy, a wide gap and few dangling bonds. First the learned potential PET-MAD-S 1.6 quenched them from the melt at about 70 K/ps, with springs to keep hot anions from pairing. r²SCAN then aged each by keeping whichever of over 100 local disturbances lowered it, and r²SCAN+rVV10 relaxed it to zero stress. Plain r²SCAN then relaxed its atoms once more. Each site is a random O atom of a cell. The film only relaxes about the defect, and isn't melted or annealed with it, so an impurity that was there during growth may be bonded otherwise. Our plane-wave PAW DFT code relaxed each charge at fixed volume and spin, first in r²SCAN (500 eV) from distorted starts and from the neighbouring charges' structures, and then in HSE06 (450 eV) from the best of those, at Γ. Spin–orbit coupling and zero-point motion are left out. Charged cells have Kumagai and Oba's correction, and vertical levels that of Gake et al., both in our own code, with the film's dielectric constants from perturbation theory in r²SCAN, at Γ in one to three of its cells.", "known_error": "In our tests, mostly on vacancies, H and main-group guests in oxides and nitrides, a site's thermodynamic level in HSE06 moved by 0.05 eV in VASP at the same structures (root mean square), by 0.2 in a cell four times as large, and by 0.2 with 60% more starts, which moved a mean of six sites by 0.1. Most hardly moved, and a few by 1 eV or more. Those starts moved HSE06's vertical levels by 0.4 eV, and formation energies in both HSE06 and r²SCAN by 0.2, apart from two sites in Si₃N₄. Where we compared them, HSE06's gaps of such cells lay from about 1.5 eV under measured ones (SiO₂ and AlN) to about 1 over (Nb₂O₅), so whether a level near an edge is in a real film's gap isn't settled.", "check_against_measurements": "We found no measured level of an identified defect in an amorphous nitride. In HSE06, eleven vertical levels in amorphous oxides were 0.9 eV from measured absorption, photoemission and detrapping energies (root mean square), which misses our bar of 0.6, though an absorption also has the attraction that these leave out. The error in a change was 1.2 eV, against 2.1 for predicting none. HSE06's thermodynamic levels in two silicate glasses failed against redox potentials in melts: under 80% of pairs were in order, and changes were worse than predicting none. A melt compensates each charge and these cells don't, and the errors follow the defect's charge, by about 1 eV for each unit.", "definitions": "A level is the Fermi level at which two relaxed charges are equal in energy, whatever barrier lies between them. A vertical level keeps the atoms of its first charge, and has no attraction between electron and hole. Each method's edges are its own highest filled and lowest empty levels of the same cell with nothing added. They can be tail states, and they and the film's own traps can lie on the miscoordinated atoms that a fast quench leaves. U is the level at which a charge gains an electron less that at which it loses one. It is given only at sites where every carrier is on or beside the defect, so its mean needn't be the difference of the mean levels. A carrier counts as spread if under about half of it lies in a sphere of 15 atoms' volume. So small a cell can't hold a shallow, hydrogen-like state. A state with no unpaired electron is spin-restricted. Each method has its own state of each charge, which is the lowest that it found, except that one with a spread carrier has to be 0.7 eV lower to count, and one with a carrier trapped elsewhere 0.5 eV. Charges that weren't tried can be lower, as the film itself can trap further carriers. A bond is any contact within 0.45 Å of the covalent radii's sum that no third atom bridges at over 80°. Formation energies have the Fermi level at the method's own valence edge, and exchange atoms with solid Br₂ and O₂ molecules. They leave out what the glass itself gained, where undoing the defect shows a gain. An atom's spin or share is that in its Voronoi cell.", "charges_tried": ["+1", "0", "−1"], "site": "5 of 6", "place_angstrom": [5.99, 1.1, 5.02], "bonds_of_the_O_that_was_there_in_r2scan": "Hf at 1.92, Hf at 1.94 Å", "the_host_cells_atoms_by_number_of_bonds_in_r2scan": {"Hf": {"4": 2, "5": 2, "6": 10, "7": 6}, "N": {"3": 11, "4": 8, "5": 1}, "O": {"2": 23, "3": 24, "4": 3}, "Si": {"4": 20}}, "structure_before_relaxing_made_from_the_r2scan_host": {"lattice_angstrom": [[10.618, -0.481, -0.106], [-0.513, 11.614, -0.284], [-0.089, -0.256, 11.61]], "positions_angstrom": {"Hf1": [6.09, 10.87, 4.7], "Hf2": [5.88, 0.7, 11.68], "Hf3": [9.76, 3.67, 6.21], "Hf4": [1.76, 4.45, 9.17], "Hf5": [2.47, 8.96, 8.69], "Hf6": [9.91, 1.91, 2.24], "Hf7": [1.46, 0.13, 4.27], "Hf8": [2.86, 9.08, 4.97], "Hf9": [1.27, 7.53, 0.09], "Hf10": [4.61, 1.4, 3.72], "Hf11": [6.99, 8.47, 8.68], "Hf12": [1.08, 6.0, 3.4], "Hf13": [9.9, 6.25, 8.95], "Hf14": [1.81, 0.58, 9.73], "Hf15": [5.32, -0.4, 8.41], "Hf16": [8.43, -0.03, 9.3], "Hf17": [5.89, 6.72, 4.88], "Hf18": [1.42, 6.44, 6.51], "Hf19": [10.07, 9.62, 10.82], "Hf20": [10.38, 9.17, 7.0], "N21": [6.14, 7.63, 6.65], "N22": [10.36, 0.13, 10.39], "N23": [6.43, 0.44, 9.86], "N24": [4.68, 5.22, 5.79], "N25": [2.71, 1.22, 2.49], "N26": [1.7, 9.86, 3.48], "N27": [3.56, 3.17, 3.98], "N28": [1.33, 4.07, 2.5], "N29": [8.08, 9.82, 10.1], "N30": [0.23, 5.09, 7.69], "N31": [3.77, 3.9, 9.77], "N32": [4.62, 10.05, 6.0], "N33": [8.84, 2.13, 9.4], "N34": [4.44, 7.88, 3.98], "N35": [3.41, 7.6, 6.94], "N36": [6.13, 10.68, 0.53], "N37": [3.26, 1.52, 11.28], "N38": [-0.24, 3.24, 0.46], "N39": [10.15, 5.33, 4.83], "N40": [0.63, 1.97, 3.83], "O41": [10.26, 7.29, 3.1], "O42": [2.8, 5.41, 7.72], "O43": [8.35, 2.83, 2.98], "O44": [2.47, 7.1, 2.05], "O45": [5.02, 6.34, 1.87], "O46": [7.47, 2.22, 0.49], "O47": [5.77, 5.27, 11.04], "O48": [8.82, 7.84, 8.15], "O49": [6.4, 3.51, 9.19], "O50": [4.63, 1.17, 7.47], "O51": [4.69, 9.06, 8.51], "O52": [9.15, 0.14, 1.98], "O53": [9.87, 9.94, 2.9], "O54": [4.3, 8.8, 1.39], "O55": [5.83, 2.0, 2.27], "O56": [2.04, 4.97, 5.07], "O57": [7.78, 6.66, 4.2], "O58": [4.47, 3.91, 0.88], "O59": [8.12, 3.71, 7.21], "O60": [2.02, 1.0, 7.81], "O61": [5.23, 5.86, 8.55], "O62": [1.74, 7.43, 4.76], "O63": [2.45, 8.1, 10.43], "O64": [8.56, 4.93, 9.47], "O65": [6.79, 4.5, 1.77], "O66": [2.13, 4.4, -0.09], "O67": [7.2, 9.95, 3.24], "O68": [10.13, 1.73, 6.39], "O69": [0.36, 5.96, 1.21], "O70": [8.37, 9.26, 0.91], "O71": [1.72, 9.71, 6.63], "O72": [3.01, 10.9, 9.09], "O73": [3.08, 0.7, 5.34], "O74": [7.27, -1.31, 8.09], "O75": [9.26, 10.97, 7.5], "O76": [0.87, 5.91, 10.16], "O77": [10.39, 10.8, 5.43], "O78": [0.55, 10.12, 9.12], "O79": [3.05, 3.07, 6.58], "O80": [-0.44, 8.03, 10.62], "O81": [4.67, 10.92, 3.02], "O82": [0.99, 2.65, 9.65], "O83": [9.69, 7.99, 5.55], "O84": [0.76, 7.8, 7.92], "O85": [1.76, -0.21, 0.22], "O86": [0.51, 9.14, 1.12], "O87": [6.41, 8.04, 10.59], "O88": [8.33, -0.1, 5.69], "O89": [3.76, 11.34, 0.65], "Si90": [7.13, 2.93, 1.91], "Si91": [9.35, 6.81, 4.5], "Si92": [3.2, 1.47, 6.83], "Si93": [5.55, 5.13, 0.95], "Si94": [10.17, 1.83, 10.39], "Si95": [4.04, 7.54, 2.38], "Si96": [8.38, 10.25, 2.23], "Si97": [0.35, 9.21, 2.73], "Si98": [4.81, 8.63, 6.88], "Si99": [9.75, 0.18, 6.35], "Si100": [8.0, 3.52, 8.86], "Si101": [7.07, 9.29, 11.37], "Si102": [0.84, 4.42, 0.93], "Si103": [4.27, 6.06, 7.24], "Si104": [4.78, 10.32, 1.49], "Si105": [3.4, 3.22, 11.27], "Si106": [2.08, 2.71, 3.21], "Si107": [3.43, 4.12, 5.36], "Si108": [5.3, 4.61, 9.61], "Si109": [2.92, 0.67, 0.92], "Br110": [5.99, 1.1, 5.02]}}, "gap_in_hse06_ev": 4.62, "gap_in_r2scan_ev": 3.65, "levels": [{"charges": "+1/0", "above_valence_edge_in_hse06_ev": 3.31, "below_conduction_edge_in_hse06_ev": 1.31, "above_valence_edge_in_r2scan_ev": 2.64, "notes_on_hse06": ["Here a carrier lies mainly on the film's atoms beyond the defect's first neighbours at charge 0, in a trap that the film has anyway or that the defect made."]}, {"charges": "0/−1", "above_valence_edge_in_hse06_ev": 3.7, "below_conduction_edge_in_hse06_ev": 0.92, "above_valence_edge_in_r2scan_ev": 3.07, "notes_on_hse06": ["Here a carrier lies mainly on the film's atoms beyond the defect's first neighbours at charge 0 and −1, in a trap that the film has anyway or that the defect made."]}], "states_in_hse06": [{"charge": "+1", "unpaired_electrons": 0, "lowest_of_the_charges_tried_at_fermi_levels": "below 3.31 eV", "formation_energy_in_r2scan_ev": 1.33, "correction_included_in_hse06_ev": 0.28, "bonds_of_the_added_Br": "Hf at 2.61, Hf at 2.77 Å", "unpaired_electrons_tried_in_either_method": [0], "starts": {"HSE06": 1, "r²SCAN": 7}, "largest_force_ev_per_angstrom": 0.036, "relaxed_positions_of_atoms_that_moved_over_0.15_angstrom": {"Hf1": [6.12, 10.55, 4.63], "Hf10": [4.51, 1.44, 3.6], "O52": [9.02, 0.14, 2.15], "O67": [7.17, 9.68, 3.15], "O68": [9.88, 1.66, 6.28], "O81": [4.81, 11.01, 3.04], "O88": [8.36, -0.43, 5.56], "Br110": [6.43, 1.66, 5.35]}}, {"charge": "0", "unpaired_electrons": 1, "carriers": "some trapped elsewhere in the film", "lowest_of_the_charges_tried_at_fermi_levels": "above 3.31 eV and below 3.70 eV", "formation_energy_in_r2scan_ev": 3.97, "bonds_of_the_added_Br": "Hf at 2.57 Å", "atoms_with_most_spin": [{"atom": "Hf1", "spin": 0.48, "from_the_added_atom_angstrom": 3.7, "bonds": "O at 1.98, O at 2.03, N at 2.11, O at 2.13 Å"}, {"atom": "Hf10", "spin": 0.22, "from_the_added_atom_angstrom": 2.6, "bonds": "O at 1.99, N at 2.09, O at 2.23, N at 2.27, O at 2.33, Br at 2.57 Å"}], "unpaired_electrons_tried_in_either_method": [1], "starts": {"HSE06": 3, "r²SCAN": 12}, "largest_force_ev_per_angstrom": 0.02, "relaxed_positions_of_atoms_that_moved_over_0.15_angstrom": {"Hf1": [6.03, 10.54, 4.59], "O49": [6.43, 3.58, 9.33], "O59": [8.13, 3.92, 7.38], "O64": [8.64, 4.95, 9.67], "O67": [7.19, 9.77, 3.12], "O68": [9.88, 1.72, 6.27], "O88": [8.17, -0.19, 5.57], "Si99": [9.59, 0.15, 6.24], "Si100": [8.03, 3.59, 9.0], "Br110": [6.42, 2.61, 5.3]}}, {"charge": "−1", "unpaired_electrons": 0, "carriers": "some trapped elsewhere in the film", "lowest_of_the_charges_tried_at_fermi_levels": "above 3.70 eV", "formation_energy_in_r2scan_ev": 7.04, "correction_included_in_hse06_ev": 0.05, "bonds_of_the_added_Br": "Hf at 2.67 Å", "trapped_pairs": [{"what": "a pair of electrons", "mainly_on": [{"atom": "Hf1", "share": 0.41, "from_the_added_atom_angstrom": 3.9, "bonds": "O at 1.99, O at 2.04, N at 2.13, O at 2.16 Å"}, {"atom": "Hf10", "share": 0.26, "from_the_added_atom_angstrom": 2.7, "bonds": "O at 2.00, N at 2.14, O at 2.24, N at 2.35, O at 2.40, Br at 2.67 Å"}]}], "other_minima": [{"uncorrected_energy_over_this_in_hse06_ev": 0.5, "unpaired_electrons": 2}], "unpaired_electrons_tried_in_either_method": [0, 2], "starts": {"HSE06": 3, "r²SCAN": 13}, "largest_force_ev_per_angstrom": 0.029, "relaxed_positions_of_atoms_that_moved_over_0.15_angstrom": {"Hf1": [6.02, 10.74, 4.61], "Hf6": [10.03, 1.84, 2.14], "Hf10": [4.81, 1.44, 3.81], "N21": [5.94, 7.49, 6.73], "N24": [4.55, 5.33, 5.79], "N25": [2.85, 1.21, 2.52], "O43": [8.46, 2.74, 2.76], "O45": [5.04, 6.28, 2.02], "O46": [7.38, 2.25, 0.34], "O49": [6.45, 3.58, 9.33], "O52": [9.31, 0.06, 1.74], "O55": [5.9, 1.85, 2.19], "O59": [8.17, 3.94, 7.4], "O64": [8.67, 4.92, 9.71], "O67": [7.19, 10.06, 3.09], "O68": [9.99, 1.77, 6.31], "O88": [8.16, -0.03, 5.66], "Si99": [9.62, 0.21, 6.26], "Si100": [8.05, 3.59, 9.01], "Br110": [6.54, 3.05, 5.04]}}]}